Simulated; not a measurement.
{"formula": "Mn7SiO12", "space_group": "I4_1/acd", "property": "lattice thermal conductivity", "of": {"temperature_K": 300}, "method": {"name": "the phonons' Boltzmann equation with three-phonon, four-phonon and isotope scattering but none by spins, and wave-like tunnelling between branches, on forces from r²SCAN+U", "program": "The DFT code, phono3py 4.13 and FourPhonon 1.3, with our own scripts for the force constants", "known_error": "In our test of r²SCAN near 300 K on 44 crystals that are bonded in three dimensions, it lay typically 13% above single crystals' measured values and 50% above polycrystals', and one in ten was off by a factor of 2. None of those was a metal or a magnet, or held hydrogen."}, "notes": ["The conductivity is a mean over directions, for the perfect lattice as it is at 0 K, whether or not that survives to this temperature.", "The force constants were fitted to the forces in 18 randomly displaced supercells, with Born charges found by perturbation theory with PBEsol+U, on the crystal as relaxed in that, with a U of 3.9 eV on Mn.", "The forces are those of the ferromagnetic state that was calculated, at 0 K. Heat that the spins carry is left out, and so is their scattering of phonons. That scattering would lower the lattice's part, above all where the spins are disordered. In our test at 300 K, MnF₂, MnO and MnTe, and NiO and Fe₂O₃ with a U, came out at 0.7 to 1.4 times their measured conductivities, but Cr₂O₃ at 3.4 times.", "The strongest bonds set the cubic forces' share, which says little of a loosely held atom.", "The carriers' medians are weighted by the heat that each mode carries, and that of the free path needn't be the product of the other two. These medians follow whichever modes still carry the heat, so more scattering can raise them.", "Branches are counted from the lowest at each wavevector.", "The phonons' mesh has 150 wavevectors, and a listed mode's share of the heat is that of all its equivalent wavevectors together. The modes nearest Γ also stand for the longer waves that the mesh misses, so their shares, and those of the lowest frequencies, depend on the mesh.", "Tunnelling between branches is in the conductivity, and is left out of the shares of the heat and of the medians.", "An element's sites are numbered in the order in which the structure lists them.", "The heat capacity and the diffusivity too are the vibrations' alone.", "Wavevectors q are in the reciprocal axes of the conventional cell.", "The remaining notes are on the crystal's structure and ground state.", "In our tests on oxides of divalent Mn or Ni, the gap in r²SCAN with a U was mostly too narrow, by up to 1.8 eV.", "r²SCAN+U can choose the wrong magnetic order, or give one to a crystal that really has none."], "values": {"conductivity_W_per_m_K": 3.2, "conductivity_by_axis_W_per_m_K": {"a": 3.0, "b": 3.0, "c": 3.5}, "isotopically_pure_conductivity_W_per_m_K": 3.2, "conductivity_in_100_nm_grains_W_per_m_K": 2.4, "conductivity_by_axis_within_one_100_nm_grain_W_per_m_K": {"a": 2.3, "b": 2.3, "c": 2.5}, "frequency_below_which_heat_is_carried_in_100_nm_grains_cm-1": {"50%": 83, "90%": 243}, "percent_of_heat_by_the_lowest_three_branches_in_100_nm_grains": 49, "lattice_thermal_diffusivity_mm2_per_s": 1.1, "isochoric_heat_capacity_MJ_per_m3_K": 2.94, "heat_carriers": {"median_free_path_nm": 40, "median_speed_km_per_s": 3.8, "median_lifetime_ps": 9.8, "percent_of_heat_capacity_that_carries_half_the_heat": 0.17}, "frequency_below_which_heat_is_carried_cm-1": {"50%": 53, "90%": 197}, "percent_of_heat_by_frequency_cm-1": {"0 to 50": 48, "50 to 100": 23, "100 to 150": 14, "150 to 200": 5, "200 to 250": 4, "250 to 300": 2, "over 300": 4}, "percent_of_heat_by_branch": {"1": 18, "2": 28, "3": 20, "4": 0, "5": 1, "6": 1, "7 to 240": 32}, "modes_that_carry_the_most_heat": [{"branch": 2, "at": "q = (1/5, 0, 1/3)", "equivalent_wavevectors": 8, "frequency_cm-1": 37, "speed_km_per_s": 3.9, "lifetime_ps": 44, "percent_of_heat": 12.3}, {"branch": 3, "at": "q = (0, 0, 1/3)", "equivalent_wavevectors": 2, "frequency_cm-1": 47, "speed_km_per_s": 7.8, "lifetime_ps": 32, "percent_of_heat": 8.8}, {"branch": 3, "at": "q = (1/5, 0, 0)", "equivalent_wavevectors": 4, "frequency_cm-1": 53, "speed_km_per_s": 7.2, "lifetime_ps": 12, "percent_of_heat": 7.5}, {"branch": 1, "at": "q = (1/5, 1/5, 0)", "equivalent_wavevectors": 4, "frequency_cm-1": 39, "speed_km_per_s": 3.8, "lifetime_ps": 50, "percent_of_heat": 7.0}, {"branch": 2, "at": "q = (1/5, 0, 0)", "equivalent_wavevectors": 4, "frequency_cm-1": 28, "speed_km_per_s": 3.9, "lifetime_ps": 23, "percent_of_heat": 4.0}, {"branch": 2, "at": "q = (1/5, 1/5, 1/3)", "equivalent_wavevectors": 8, "frequency_cm-1": 45, "speed_km_per_s": 3.6, "lifetime_ps": 17, "percent_of_heat": 3.7}, {"branch": 1, "at": "q = (1/5, 1/5, 1/3)", "equivalent_wavevectors": 8, "frequency_cm-1": 44, "speed_km_per_s": 3.7, "lifetime_ps": 11, "percent_of_heat": 2.6}, {"branch": 2, "at": "q = (0, 0, 1/3)", "equivalent_wavevectors": 2, "frequency_cm-1": 23, "speed_km_per_s": 3.8, "lifetime_ps": 28, "percent_of_heat": 1.9}], "heat_capacity_weighted_anharmonic_linewidth_percent_of_frequency": 2.2, "cubic_forces_at_classical_thermal_displacements_percent_of_harmonic": 14, "four_phonon_percent_of_heat_carrying_phonons_scattering": 14, "tunnelling_percent_of_conductivity": 31}, "structure": {"origin_choice": 2, "cell": {"a": 9.469, "c": 18.76}, "sites": [["Mn", "8b", 0, 0.25, 0.125], ["Mn", "16c", 0, 0, 0], ["Mn", "16e", 0.0344, 0, 0.25], ["Mn", "16f", 0.2326, 0.4826, 0.125], ["Si", "8a", 0, 0.25, 0.375], ["O", "32g", 0.0791, 0.1351, 0.9249], ["O", "32g", 0.1049, 0.1022, 0.6953], ["O", "32g", 0.144, 0.0738, 0.057]], "relaxed_in": "r²SCAN+U (U = 1.7 eV on Mn)", "starting_structure": "a measured one from the Crystallography Open Database"}, "ground_state": {"method": "r²SCAN+U", "program": "dft", "energy_above_hull_meV_per_atom": 0, "magnetic_order": "ferromagnetic"}, "notes_on_the_results": {"notes": ["The conductivity would be 13% higher without four-phonon scattering, and 1% higher in the relaxation-time approximation.", "Our own correction for the longest sound waves, which phono3py's mesh samples poorly, gives 13% of the conductivity.", "The grains' walls are taken to scatter every phonon. The conductivity in grains includes 0.98 W/(m K) of tunnelling, which was calculated again with the walls' scattering added to the modes' widths. The values by axis within one grain include tunnelling.", "Tunnelling isn't calculated again for the mean values without four-phonon scattering and with one isotope of each element, but is held at 0.98 W/(m K).", "By the fitted force constants, the lowest optical mode at Γ is 79 cm⁻¹, moving the atoms mostly perpendicular to c, with 96% of its kinetic energy on Mn (92% on Mn1); and the lowest mode of the waves that double the cell, at the zone-boundary point q = (0, 0, 1), is 55 cm⁻¹, moving the atoms mostly perpendicular to c, with 79% of its kinetic energy on Mn (49% on Mn1 and 13% on Mn3) and 19% on O. A mode can be low because its atoms are heavy, so these shares needn't show which atom is held most loosely.", "A separate calculation of its harmonic spectrum, by frozen waves, found no imaginary mode at its own wavevectors."]}, "run_times": {"this_property": ["Drawing of randomly displaced supercells: 5 s on 4 vCPUs (AMD EPYC).", "r²SCAN+U single point, 9 runs (spin-polarised): from 8 s (240 atoms, 4 k-points) to 32 s (400 atoms, 2×2×2 k-mesh) on one H100 GPU, summing to 2.3 min.", "r²SCAN+U single point, 13 runs (spin-polarised): from 2.6 min (240 atoms, 4 k-points) to 11 min (320 atoms, 4 k-points) on 16 vCPUs, summing to 74 min.", "PBEsol+U single point, 4 runs (80 atoms, spin-polarised): from 59 s (16 k-points) to 1.7 min (75 k-points) on 4 vCPUs, summing to 5.5 min.", "PBEsol+U search for the lowest filling of the orbitals (80 atoms, 9 k-points, spin-polarised, light settings): 2.5 min on 4 vCPUs (AMD EPYC).", "PBEsol+U relaxation (80 atoms, 3×3×3 k-mesh, spin-polarised, 7 steps): 2.8 min on 4 vCPUs (Intel Xeon 6975P-C).", "PBEsol+U single point with band energies, 2 runs (80 atoms, 75 k-points, spin-polarised): 6 s (bands at 25 k-points) and 7 s (bands at 42 k-points) on one H100 GPU.", "PBEsol+U single point with band energies (80 atoms, 75 k-points, bands at 17 k-points, spin-polarised): 3.3 min on 4 vCPUs (AMD EPYC 9R45).", "PBEsol+U DFPT permittivity and Born charges with their ground state (80 atoms, 75 k-points, further k-points of its own for the field's response, spin-polarised): 21 s on one H100 GPU.", "phono3py and FourPhonon, phonon Boltzmann transport with three-phonon scattering and randomly sampled four-phonon processes, after a fit of force constants to given forces (80 atoms, 150 three-phonon q-points): 21 min on 32 vCPUs (AMD EPYC).", "Together these used 32 vCPU-hours and 2.9 min of an H100."]}}